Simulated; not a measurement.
{"formula": "TlNdSe2", "space_group": "R-3m", "property": "Seebeck coefficient against doping and temperature", "of": {"carriers": "electrons"}, "method": {"name": "Boltzmann equation at a constant relaxation time, on r²SCAN's bands with spin–orbit coupling and without rVV10", "program": "VASP 6.6.1 and BoltzTraP2 26.3.1", "known_error": "In our only tests with gaps over 1 eV in r²SCAN, on three oxides and TiCoSb, whose gaps reach 2.2 eV, it fell short of all 14 measured coefficients, typically by a third."}, "notes": ["The bands are VASP's, with its own PAW files, since our DFT code can't give spin–orbit coupling with the PAW files that we made to hold 4f in the core. So their gap without the coupling can differ from the ground state's.", "BoltzTraP2 interpolated the bands from 405 k-points that symmetry leaves distinct, and misses further points near the edges by about 1 meV.", "Each mass is that of one parabolic band with as many electrons and the same conductivity or Seebeck coefficient.", "While one sign of carrier conducts, the coefficient depends on how the relaxation time changes with energy, and not on its length. The second set of values has scattering in proportion to the density of states, which in doped crystals missed measurements by more, nearly always falling short, and sometimes had the wrong sign.", "The highest power factor is sought among the dopings of 10¹⁷ to 10²¹ per cm³ that give the coefficient the carriers' own sign, and leave the Fermi level within 0.5 eV of the gap.", "Doping only moves the Fermi level in the static crystal's bands, which is crude at 10²¹ per cm³. Phonon drag and polarons are left out, and whether the crystal can be so doped or so heated isn't calculated.", "The remaining notes are on the crystal's structure and ground state.", "Nd is calculated as trivalent, with its 4f electrons held in the core, so their moment and levels are left out. Its PAW file is pslibrary's, regenerated with an added f projector that was set by agreement with VASP.", "The gap in r²SCAN+rVV10 is typically 20 to 30% too narrow, by our tests.", "The ground state's values with spin–orbit coupling are our DFT code's without it, plus the changes that VASP finds in r²SCAN, since our DFT code can't add it with our PAW files that hold 4f electrons in the core."], "caution": "Some of these results are doubtful; see the notes after them.", "values": {"net_doping_per_cm3": [1e+18, 1e+19, 1e+20, 1e+21], "seebeck_coefficient_microvolt_per_K": {"300 K": [-617, -419, -229, -73], "600 K": [-702, -504, -308, -123], "900 K": [-744, -547, -349, -158]}, "seebeck_coefficient_with_scattering_by_density_of_states_microvolt_per_K": {"300 K": [-557, -360, -176, -61], "600 K": [-660, -462, -268, -103], "900 K": [-673, -512, -316, -131]}, "seebeck_coefficient_by_axis_microvolt_per_K": {"a": {"300 K": [-619, -422, -231, -75], "600 K": [-704, -506, -310, -124], "900 K": [-745, -548, -350, -157]}, "c": {"300 K": [-576, -378, -183, -19], "600 K": [-642, -444, -248, -71], "900 K": [-686, -517, -322, -174]}}, "conductivity_over_relaxation_time_1e18_per_ohm_m_s": {"300 K": [0.038, 0.38, 3.7, 34], "600 K": [0.035, 0.35, 3.5, 32], "900 K": [0.032, 0.32, 3.2, 30]}, "conductivity_over_relaxation_time_by_axis_1e18_per_ohm_m_s": {"a": {"300 K": [0.054, 0.54, 5.3, 50], "600 K": [0.051, 0.51, 5.0, 47], "900 K": [0.047, 0.47, 4.7, 44]}, "c": {"300 K": [0.0059, 0.058, 0.53, 2.2], "600 K": [0.0036, 0.035, 0.33, 1.9], "900 K": [0.0026, 0.026, 0.25, 1.9]}}, "undoped_seebeck_coefficient_microvolt_per_K": {"900 K": 290}, "undoped_seebeck_coefficient_with_scattering_by_density_of_states_microvolt_per_K": {"900 K": 734}, "undoped_seebeck_coefficient_by_axis_microvolt_per_K": {"a": {"900 K": 29}, "c": {"900 K": 784}}, "undoped_conductivity_over_relaxation_time_1e18_per_ohm_m_s": {"900 K": 0.0021}, "undoped_conductivity_over_relaxation_time_by_axis_1e18_per_ohm_m_s": {"a": {"900 K": 0.0021}, "c": {"900 K": 0.0022}}, "undoped_carriers_of_each_sign_per_cm3": {"900 K": 1.9e+16}, "fermi_level_above_the_conduction_band_bottom_eV": {"300 K": [-0.12, -0.06, 0.01, 0.13], "600 K": [-0.3, -0.18, -0.05, 0.11], "900 K": [-0.49, -0.31, -0.13, 0.09]}, "conductivity_mass_in_electron_masses": {"300 K": [0.75, 0.75, 0.76, 0.83], "600 K": [0.81, 0.81, 0.81, 0.87], "900 K": [0.87, 0.87, 0.88, 0.93]}, "seebeck_mass_in_electron_masses": {"300 K": [2.6, 2.6, 2.6, 2.5], "600 K": [2.5, 2.5, 2.5, 2.3], "900 K": [2.3, 2.3, 2.3, 2.2]}, "highest_power_factor_over_relaxation_time_1e10_W_per_m_K2_s": {"300 K": 24, "600 K": 52, "900 K": 76}, "doping_at_that_power_factor_per_cm3": {"300 K": 4e+20, "600 K": 6e+20, "900 K": 9e+20}, "seebeck_coefficient_at_that_power_factor_microvolt_per_K": {"300 K": -137, "600 K": -164, "900 K": -170}, "gap_of_these_bands_eV": 1.36}, "structure": {"cell": {"a": 4.277, "c": 23}, "sites": [["Tl", "3a", 0, 0, 0], ["Nd", "3b", 0, 0, 0.5], ["Se", "6c", 0, 0, 0.2379]], "relaxed_in": "r²SCAN+rVV10", "starting_structure": "a calculated one from the Materials Project"}, "ground_state": {"method": "r²SCAN+rVV10", "program": "our DFT code", "energy_above_hull_meV_per_atom": 0, "magnetic_order_without_4f_moments": "none"}, "notes_on_the_results": {"notes": ["The bands have a gap of 1.36 eV, against a gap of 1.39 eV without spin–orbit coupling. The 4f electrons of Nd are held in the core. That leaves out their moments, which would scatter the carriers, and their levels, which may lie in the gap and trap them.", "Within 0.3 eV of their bottom, the conduction bands have minima at the zone-boundary point k = (0, 0.5, 1) (3 valleys). Here k is in the reciprocal axes of the conventional cell. Valleys with a barrier of under 15 meV between them count as one.", "At 900 K and light doping, the undoped crystal's own electrons and holes shrink the second set's values, which then hang on the gap.", "The undoped values hang on the gap, and the coefficient above all on the assumption that electrons and holes have the same relaxation time. At 900 K they hold only for a perfect crystal, since a real one's defects can outnumber so few carriers. At 300 and 600 K the gap is too wide for the sums to give them.", "The values without an axis are for grains of all orientations side by side. It can conduct under 5% as well along c as it does at best, so the coefficient there is of little use, and a few carriers of the other sign can set it."]}, "run_times": {"this_property": ["VASP, r²SCAN single point, 2 runs (4 atoms): 14 s (49 k-points, light settings) and 61 s (196 k-points) on 4 vCPUs.", "VASP, r²SCAN single point with band energies (4 atoms, 81 k-points, bands at 101 k-points): 99 s on 4 vCPUs (AMD EPYC).", "VASP, r²SCAN+SOC single point with band energies, 3 runs (4 atoms, 81 k-points): from 3.2 min (bands at 48 k-points) to 9.8 min (bands at 239 k-points) on 16 vCPUs (AMD EPYC), summing to 18 min.", "BoltzTraP2, band interpolation and Boltzmann transport (4 atoms, 5 bands, 405 irreducible k-points): 5 s on 4 vCPUs (AMD EPYC).", "BoltzTraP2, band interpolation and search for valleys (4 atoms, 5 bands, 405 irreducible k-points): 4 s on 4 vCPUs (AMD EPYC).", "Together these used 5.1 vCPU-hours."]}}